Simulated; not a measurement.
{"formula": "Hf4C3N", "space_group": "R-3m", "property": "surface energy and work function", "of": {"face": "(0 0 0 1)", "termination": "half a plane of N, with Hf at 1.37 Å beneath it as cut"}, "method": {"name": "r²SCAN on a slab", "program": "dft", "known_error": "In our r²SCAN tests, work functions were 0.2 eV too low on average and up to 0.7 (37 faces of 16 crystals), and five elements' mean surface energies within 21% of measurement; compounds' are untested."}, "notes": ["The surface stress is rough: in our test on one face of a metal, it went from 0.8 to 1.9 N/m with the mesh and the thickness.", "The cut leaves half of one plane on each side, and a face that ends in a whole plane can have very different values.", "The cut breaks 32.5 Hf–Hf (3.32 Å) and 32.5 Hf–N (2.33 Å) bonds per nm², for the two new faces together.", "The slab is bare and stoichiometric. A learned potential (PET-OMat) chose its cut and starting positions, from which r²SCAN relaxed it. A reconstruction may have been missed, and no other thickness was tried.", "The values leave out spin–orbit coupling."], "values": {"surface_energy_J_per_m2": 3.04, "work_function_eV": 5.0, "tensile_surface_stress_averaged_over_directions_N_per_m": -2.4, "outer_atoms_move_out_from_slab_middle_A": {"N": -0.34}}, "structure": {"cell": {"a": 3.266, "c": 31.946}, "sites": [["Hf", "6c", 0, 0, 0.1238], ["Hf", "6c", 0, 0, 0.3745], ["C", "3a", 0, 0, 0], ["C", "6c", 0, 0, 0.2482], ["N", "3b", 0, 0, 0.5]], "relaxed_in": "r²SCAN", "starting_structure": "a calculated one from the Materials Project", "slab": {"atoms": 16, "thickness_A": 10.6, "surface_cell": {"a": 3.27, "b": 5.66, "gamma": 90.0}}}, "ground_state": {"method": "r²SCAN", "program": "dft", "energy_above_hull_meV_per_atom": 8, "magnetic_order": "none"}, "run_times": {"this_property": ["The learned potential PET-OMat, first guess at the structure, which DFT may not use (8 atoms): 20 s on 4 vCPUs (Intel Xeon).", "The learned potential PET-OMat, screening and relaxations of candidate slabs, 3 runs (at most 112 atoms): from 27 s (1 face) to 3.2 min (14 faces) on 16 vCPUs (AMD EPYC), summing to 4.7 min.", "r²SCAN relaxation in a fixed cell (40 atoms, 36 k-points, cell with vacuum, 6 steps): 39 s on 16 vCPUs (AMD EPYC).", "r²SCAN single point, 2 runs: 39 s (40 atoms, 85 k-points, cell with vacuum) and 76 s (8 atoms, 2,465 k-points) on 16 vCPUs.", "r²SCAN relaxation in a fixed cell, 4 runs (cell with vacuum): from 23 s (16 atoms, 84 k-points, 5 steps) to 9.9 min (64 atoms, 24 k-points, 6 steps) on 16 vCPUs, summing to 14 min.", "r²SCAN single point, 6 runs: from 35 s (16 atoms, 170 k-points, cell with vacuum) to 9.1 min (64 atoms, 45 k-points, cell with vacuum) on 16 vCPUs (Intel Xeon), summing to 17 min.", "r²SCAN single point (8 atoms, 1,955 k-points): 2.7 min on 4 vCPUs (Intel Xeon).", "Together these used 11 vCPU-hours.", "These runs were for 5 cuts of its faces together."]}}